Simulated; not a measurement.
{"material": "amorphous SiO₂/largely crystalline HfO₂ with an oxide layer of 75% Pb and 25% Ce", "family": "dipole layers between amorphous silica and largely crystalline hafnia", "design": {"dopant": "Pb", "codopant": "Ce", "share": 25}, "added_cations_1e14_per_cm2": {"Ce": 1.81, "Pb": 5.44}, "method": "Learned potentials made this structure. NEP89 quenched the two films, and PET-MAD relaxed them, and then, with every mass set to 25 u, melted the middle of the stack at 5000 K, held it at 3200 K for 4.5 ps, cooled it to 1400 K in 9 ps and then to 100 K, and relaxed it. r²SCAN in our DFT code at 500 eV (PAW, Γ point, dipole correction) then relaxed it for up to 12 steps, towards 0.12 eV/Å. Atoms tagged 0 stayed where the potentials put them, and those tagged 2 moved as one body. The undoped stacks' and crystalline oxides' values were calculated beforehand in our DFT code, with the same PAW files. A threshold shift is the vacuum step of a blank, which is the same stack with a layer of HfO₂, less this stack's.", "check_against_measurements": {"summary": "This method missed its check against measured shifts twice. At first, against the stack with no layer, only three of La, Al, Y, Mg and Sc had the right sign, where four were asked. The blank was brought in after that, and Ti, Ta, Sr and three lanthanides were tried, the last with Y standing in for them in the melt. Differences between layers were then 0.32 V off (root mean square), where 0.25 was allowed and predicting no change gives 0.44. Against the blank, ten of the 11 shifts were too negative, and two of the three measured as positive weren't reproduced. The most negative shift was about twice the largest reported for it, and for the four new elements with negative measured shifts, differences were no better than predicting none. So the check supports a large change's direction, and not its size. Most measured doses are unknown, and two values are inferred from abstracts. The other elements, and the gap, thickness and energy, are unchecked.", "properties": {"threshold shift": {"bar": "missed, with differences between layers 0.32 V off, where 0.25 was allowed and predicting no change gives 0.44, and two of three measured positive shifts not reproduced", "least_change_taken_as_resolved": "0.75 V"}}}, "limits": "There is no silicon channel, gate metal or fixed charge, and the layer was put at the interface by hand. The potentials have no explicit long-range electrostatics. PET-MAD's energies favour large dipoles more than r²SCAN's do, so it probably exaggerates differences between layers. The slab's free faces can set its gap. The melt's height is fixed by an assumed volume for each oxide, which the added thickness mostly repeats.", "zero_of_the_shifts": "The blank only adds HfO₂ to HfO₂, which should shift nothing, yet its vacuum step lies 0.26 ± 0.05 V from that of the stack with no layer, for an unknown cause. So the zero of these shifts is unsure by about that much, and those from the blank were mostly more negative than the measured ones.", "cells": 122, "threshold_shift_V": {"mean": -0.707, "standard_error": 0.065}, "added_thickness_angstrom": {"mean": 3.111, "standard_error": 0.029}, "slab_gap_r2SCAN_plus_HSE06_opening_eV": {"mean": 2.64, "standard_error": 0.106}, "energy_per_cation_from_crystalline_oxide_eV": {"mean": -0.17, "standard_error": 0.033}, "single_cells_shifts_V": [-1.38, 0.14, -0.89, -0.62, 0.64, -0.74, -0.44, -0.81, -1.34, -0.72, -1.14, -1.3, -0.17, -0.11, -1.68, -0.67, -0.83, -1.04, -1.53, 0.27, -0.09, -0.75, -0.78, -0.49, -1.59, -0.16, -0.96, 0.28, -1.13, -2.26, 0.52, 1.13, -0.62, -0.58, -0.96, -0.9, -2.02, -0.1, -0.1, -1.54, -1.14, -0.48, -2.21, -0.55, -0.8, 0.48, -0.92, -0.3, -0.06, -1.52, -0.36, 0.06, -1.31, -1.63, -1.52, -1.66, -1.33, 0.04, -0.68, -0.37, -0.57, -1.5, -1.28, -1.7, -1.47, -0.44, -0.65, 0.61, 0.7, -0.26, -0.99, -0.12, -0.99, -1.24, -1.16, -1.62, -1.2, -1.12, -1.66, -0.78, -0.29, -0.41, -1.36, -1.16, -0.61, -0.52, -0.26, 0.62, 0.22, 0.38, -0.79, -0.68, 0.13, -0.91, -1.99, -0.96, -0.86, -1.54, -0.52, -1.19, -0.91, -0.37, -1.23, -1.15, -1.78, -0.43, -0.89, -0.61, -0.45, 0.44, -1.92, -1.24, -0.93, -0.3, -0.1, -0.05, 0.85, -0.84, -0.39, 1.33, -1.44, -0.07], "report": "Means over 122 cells, each ± its standard error. Learned potentials melted, quenched and relaxed them, and r²SCAN relaxed their middles further.\nLeft out: 6 because the gap was under 0.2 eV.\nThreshold shift from the blank: −0.71 ± 0.06 V. Single cells scatter by 0.72 V, with quartiles of −1.22, −0.76 and −0.27 V.\nThat is a dipole of −0.26 ± 0.02 D for each added cation, counted positive where the hafnia's side is positive.\nFrom the stack with no layer, the shift would be −0.45 ± 0.07 V. The check against measurements didn't settle which zero is better.\nFormal ionic charges on the same atoms, with no electronic screening, would give −3.78 ± 0.42 V from the blank.\nIn 3 of the cells, HSE06 at fixed atoms moves the shift by −0.04 ± 0.03 V. That isn't included.\nNo measured shift was compared for Ce.\nNo measured shift was compared for Pb.\nCe: effective coordination number 5.1, with Ce–O bonds of 2.24 Å. Of its oxygens, 30% also bind Si and 66% Hf. Its depths have a standard deviation of 2.1 Å.\nPb: effective coordination number 3.5, with Pb–O bonds of 2.35 Å. Of its oxygens, 43% also bind Si and 61% Hf. Its depths have a standard deviation of 2.1 Å.\nAgainst the stack with no layer, Si–O–Si bridges change by −1.2 ± 0.2 a cell, and oxygens on just one Si by +2.5 ± 0.4. Against the blank, whose HfO₂ itself opens about two bridges, they change by +0.9 ± 0.2 and −1.7 ± 0.4.\nThickness added to the stack with no layer: +3.11 ± 0.03 Å. The melt was held 3.06 Å taller, by an assumed 42.2 Å³ for each added cation with its oxygen, so this thickness mostly repeats an input.\nGap of the whole slab: 2.64 ± 0.11 eV, against 5.09 in the blank. It is r²SCAN's mean of 1.37 eV, plus the 1.27 eV that HSE06 adds in 3 of the cells.\nIn r²SCAN the highest filled state lies 81% on O, 14% on Pb, with 21% in the two unmelted outer layers. In r²SCAN the lowest empty state lies 96% on Ce, with 0% in the two unmelted outer layers. A state's shares are as our DFT code divides it among the atoms, and another division would give other shares.\nEnergy to take in a cation from CeO₂ (space group 225, relaxed in r²SCAN in VASP) and PbO (space group 129, relaxed in r²SCAN in VASP): −0.17 ± 0.03 eV. It includes what the fast quench leaves in the glass.\nr²SCAN's root mean square force on the melted atoms was 0.22 eV/Å before it relaxed them. The largest force left in a cell has a median of 0.10 eV/Å, and is at most 1.51.", "run_times": ["melt and quench of 2 cells with the learned potential PET-MAD, 64 runs (162 atoms): 2,190 to 7,304 s each on 4 vCPUs (AMD EPYC, Intel Xeon).", "r²SCAN relaxation in our DFT code, 128 runs (162 atoms): 320 to 14,587 s each on 16 vCPUs (AMD EPYC, Intel Xeon).", "HSE06 single point in our DFT code, 3 runs (162 atoms): 591 to 923 s each on 16 vCPUs (AMD EPYC)."]}